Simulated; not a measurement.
{"material": "amorphous LuTaO₄ on GaN", "family": "amorphous insulators on GaN and silicon carbide", "design": {"channel": "GaN", "host": "Lu", "guest": "Ta", "share": 0.5, "nitrogen": 0}, "what": "one periodic stack of amorphous LuTaO₄ and GaN(0001), with two interfaces", "formula": "Ga120Lu17Ta17H18N120O77", "method": "Quenched from the melt with the learned potential PET-MAD, and partly relaxed in r²SCAN with the channel's inner planes held. The barriers use this stack's line-up, HSE06 edges for the channel, and dielectric-dependent PBE0 edges for the vibrating glass. The channel is two mirrored halves, whose backs are capped with hydrogen and face each other across a gap.", "check_against_measurements": {"summary": "Barriers for holes were compared with 18 photoemission values from three groups, mostly of simple oxides on GaN. A change of insulator within one group's values was 0.63 eV off, against 1.03 eV for predicting no change, but among the metal oxides alone it was hardly better than predicting no change. Barriers for electrons failed the same check (1.6 eV off, no better than no change), and oxynitrides, the interface's own dipole and the other properties are unchecked.", "properties": {"barrier for holes": {"bar": "missed, with an error in a change of 0.63 eV, where 0.5 was allowed and predicting no change gives 1.03", "least_change_taken_as_resolved": "0.65 eV"}}, "failed": {"barrier for electrons": "an error in a change of 1.63 eV, against a bar of 0.50 and 1.60 for predicting no change"}}, "known_limit": "Against 12 measured cases on GaN and SiC, ten of this method's conduction edges were within about 0.8 eV, as often high as low. MgO's was about 3 eV too low, and that of an oxide of Al and Ti 1.5 eV too high. So a change in the barrier for electrons between insulators was no better than predicting none.", "caveats": ["By our own rule, a cell is partly crystallised if its cations' strongest Bragg peak is over half a perfect crystal's. Glassy ones have 0.15 to 0.4 of it, and some lie between.", "The hybrid's gaps of these glasses can miss those of real films by about 2 eV either way. Silica's is 9.9 eV against a measured 8.9 (Afanas'ev and Stesmans, 2000), and MgO's barriers on GaN are 2.3 eV for holes and 0.1 for electrons, against a measured 1.2 and 2.8 (Supardan and colleagues, 2019)."], "against_photoemission": "This very pair wasn't compared. In the check's Ta₂O₅ on GaN, the insulator's conduction edge over the channel's valence edge is 0.78 eV above one group's measured value, and the barrier for holes is 0.44 eV above one group's measured value. This design may miss by another amount.", "quench_ps": 14.1, "partly_crystallised": false, "strongest_bragg_peak_of_the_cations": 0.269, "barriers_ev": {"electrons": 1.835, "holes": 0.98}, "r2scan_gap_at_one_k_point_ev": 2.305, "largest_force_left_ev_angstrom": 0.128, "structure_from_learned_potential": {"lattice_angstrom": [[9.567, 5.524, 0.0], [-9.567, 5.524, 0.0], [0.0, 0.0, 44.891]], "sites_fractional": [["Ga", 0.9995, 0.5011, 0.6239], ["Ga", 0.1598, 0.8298, 0.6235], ["Ga", 0.9987, 0.0019, 0.6235], ["Ga", 0.1702, 0.3381, 0.6255], ["Ga", 0.3345, 0.6707, 0.6229], ["Ga", 0.3287, 0.1674, 0.6309], ["Ga", 0.4977, 0.5012, 0.6235], ["Ga", 0.6666, 0.8368, 0.6236], ["Ga", 0.5044, 0.0069, 0.6235], ["Ga", 0.6665, 0.3319, 0.625], ["Ga", 0.8327, 0.6669, 0.6254], ["Ga", 0.832, 0.1704, 0.6248], ["N", 0.1665, 0.6667, 0.6099], ["N", 0.3305, 0.0017, 0.6128], ["N", 0.1681, 0.1681, 0.6118], ["N", 0.3348, 0.5042, 0.6096], ["N", 0.5021, 0.8389, 0.6099], ["N", 0.4962, 0.3311, 0.6129], ["N", 0.6668, 0.6685, 0.6107], ["N", 0.8316, 0.0036, 0.6105], ["N", 0.6686, 0.1708, 0.6091], ["N", 0.8314, 0.5006, 0.6108], ["N", 0.9959, 0.833, 0.6099], ["N", 0.0004, 0.3348, 0.6108], ["Ga", 0.1666, 0.6665, 0.5666], ["Ga", 0.3328, 0.0012, 0.5682], ["Ga", 0.1681, 0.1672, 0.568], ["Ga", 0.3332, 0.5001, 0.5666], ["Ga", 0.5005, 0.8343, 0.5666], ["Ga", 0.4987, 0.3318, 0.5681], ["Ga", 0.6671, 0.6668, 0.5671], ["Ga", 0.8331, 0.0009, 0.5669], ["Ga", 0.6675, 0.1675, 0.5664], ["Ga", 0.8329, 0.5, 0.5672], ["Ga", 0.9991, 0.833, 0.5668], ["Ga", 0.0002, 0.3333, 0.5673], ["N", 0.0, 0.5, 0.5529], ["N", 0.1667, 0.8333, 0.5529], ["N", 0.0, 0.0, 0.5529], ["N", 0.1667, 0.3333, 0.5529], ["N", 0.3333, 0.6667, 0.5529], ["N", 0.3333, 0.1667, 0.5529], ["N", 0.5, 0.5, 0.5529], ["N", 0.6667, 0.8333, 0.5529], ["N", 0.5, 0.0, 0.5529], ["N", 0.6667, 0.3333, 0.5529], ["N", 0.8333, 0.6667, 0.5529], ["N", 0.8333, 0.1667, 0.5529], ["Ga", 0.0, 0.5, 0.5093], ["Ga", 0.1667, 0.8333, 0.5093], ["Ga", 0.0, 0.0, 0.5093], ["Ga", 0.1667, 0.3333, 0.5093], ["Ga", 0.3333, 0.6667, 0.5093], ["Ga", 0.3333, 0.1667, 0.5093], ["Ga", 0.5, 0.5, 0.5093], ["Ga", 0.6667, 0.8333, 0.5093], ["Ga", 0.5, 0.0, 0.5093], ["Ga", 0.6667, 0.3333, 0.5093], ["Ga", 0.8333, 0.6667, 0.5093], ["Ga", 0.8333, 0.1667, 0.5093], ["N", 0.1667, 0.6667, 0.495], ["N", 0.3333, 1.0, 0.495], ["N", 0.1667, 0.1667, 0.495], ["N", 0.3333, 0.5, 0.495], ["N", 0.5, 0.8333, 0.495], ["N", 0.5, 0.3333, 0.495], ["N", 0.6667, 0.6667, 0.495], ["N", 0.8333, 1.0, 0.495], ["N", 0.6667, 0.1667, 0.495], ["N", 0.8333, 0.5, 0.495], ["N", 0.0, 0.8333, 0.495], ["N", 1.0, 0.3333, 0.495], ["Ga", 0.1667, 0.6667, 0.4515], ["Ga", 0.3333, 1.0, 0.4515], ["Ga", 0.1667, 0.1667, 0.4515], ["Ga", 0.3333, 0.5, 0.4515], ["Ga", 0.5, 0.8333, 0.4515], ["Ga", 0.5, 0.3333, 0.4515], ["Ga", 0.6667, 0.6667, 0.4515], ["Ga", 0.8333, 1.0, 0.4515], ["Ga", 0.6667, 0.1667, 0.4515], ["Ga", 0.8333, 0.5, 0.4515], ["Ga", 0.0, 0.8333, 0.4515], ["Ga", 1.0, 0.3333, 0.4515], ["N", 0.0, 0.5, 0.4372], ["N", 0.1667, 0.8333, 0.4372], ["N", 0.0, 0.0, 0.4372], ["N", 0.1667, 0.3333, 0.4372], ["N", 0.3333, 0.6667, 0.4372], ["N", 0.3333, 0.1667, 0.4372], ["N", 0.5, 0.5, 0.4372], ["N", 0.6667, 0.8333, 0.4372], ["N", 0.5, 0.0, 0.4372], ["N", 0.6667, 0.3333, 0.4372], ["N", 0.8333, 0.6667, 0.4372], ["N", 0.8333, 0.1667, 0.4372], ["Ga", 0.0, 0.5, 0.3936], ["Ga", 0.1667, 0.8333, 0.3936], ["Ga", 0.0, 0.0, 0.3936], ["Ga", 0.1667, 0.3333, 0.3936], ["Ga", 0.3333, 0.6667, 0.3936], ["Ga", 0.3333, 0.1667, 0.3936], ["Ga", 0.5, 0.5, 0.3936], ["Ga", 0.6667, 0.8333, 0.3936], ["Ga", 0.5, 0.0, 0.3936], ["Ga", 0.6667, 0.3333, 0.3936], ["Ga", 0.8333, 0.6667, 0.3936], ["Ga", 0.8333, 0.1667, 0.3936], ["N", 0.1667, 0.6667, 0.3793], ["N", 0.3333, 1.0, 0.3793], ["N", 0.1667, 0.1667, 0.3793], ["N", 0.3333, 0.5, 0.3793], ["N", 0.5, 0.8333, 0.3793], ["N", 0.5, 0.3333, 0.3793], ["N", 0.6667, 0.6667, 0.3793], ["N", 0.8333, 1.0, 0.3793], ["N", 0.6667, 0.1667, 0.3793], ["N", 0.8333, 0.5, 0.3793], ["N", 0.0, 0.8333, 0.3793], ["N", 1.0, 0.3333, 0.3793], ["H", 0.3333, 1.0, 0.3566], ["H", 0.1667, 0.1667, 0.3566], ["H", 0.3333, 0.5, 0.3566], ["H", 0.5, 0.8333, 0.3566], ["H", 0.6667, 0.6667, 0.3566], ["H", 0.6667, 0.1667, 0.3566], ["H", 0.8333, 0.5, 0.3566], ["H", 0.0, 0.8333, 0.3566], ["H", 1.0, 0.3333, 0.3566], ["Ga", 0.002, 0.5049, 0.9998], ["Ga", 0.1702, 0.8422, 0.001], ["Ga", 0.0043, 0.0077, 0.0017], ["Ga", 0.1676, 0.3372, 0.0], ["Ga", 0.335, 0.6714, 0.0011], ["Ga", 0.3348, 0.1711, 0.001], ["Ga", 0.5055, 0.5018, 0.0006], ["Ga", 0.666, 0.8367, 0.9987], ["Ga", 0.5068, 0.0127, 0.9995], ["Ga", 0.6738, 0.3416, 0.0032], ["Ga", 0.837, 0.674, 0.003], ["Ga", 0.8338, 0.1706, 0.9965], ["N", 0.1691, 0.6731, 0.0143], ["N", 0.3378, 0.006, 0.0144], ["N", 0.1699, 0.1736, 0.0152], ["N", 0.3368, 0.5033, 0.0133], ["N", 0.5023, 0.8411, 0.0135], ["N", 0.5024, 0.335, 0.0151], ["N", 0.6668, 0.6724, 0.0144], ["N", 0.8329, 0.0039, 0.0123], ["N", 0.6742, 0.1725, 0.0149], ["N", 0.8408, 0.51, 0.0159], ["N", 0.0057, 0.8424, 0.0158], ["N", 0.9991, 0.3347, 0.0131], ["Ga", 0.1666, 0.6674, 0.0578], ["Ga", 0.3343, 0.0007, 0.0579], ["Ga", 0.1672, 0.1676, 0.0583], ["Ga", 0.3336, 0.5, 0.0576], ["Ga", 0.5007, 0.8349, 0.0574], ["Ga", 0.5, 0.3332, 0.0584], ["Ga", 0.6664, 0.6678, 0.058], ["Ga", 0.8328, 0.0009, 0.057], ["Ga", 0.6682, 0.1667, 0.0579], ["Ga", 0.8351, 0.5015, 0.0587], ["Ga", 0.0014, 0.8348, 0.0587], ["Ga", 0.999, 0.3327, 0.0571], ["N", 0.0, 0.5, 0.0721], ["N", 0.1667, 0.8333, 0.0721], ["N", 0.0, 0.0, 0.0721], ["N", 0.1667, 0.3333, 0.0721], ["N", 0.3333, 0.6667, 0.0721], ["N", 0.3333, 0.1667, 0.0721], ["N", 0.5, 0.5, 0.0721], ["N", 0.6667, 0.8333, 0.0721], ["N", 0.5, 0.0, 0.0721], ["N", 0.6667, 0.3333, 0.0721], ["N", 0.8333, 0.6667, 0.0721], ["N", 0.8333, 0.1667, 0.0721], ["Ga", 0.0, 0.5, 0.1157], ["Ga", 0.1667, 0.8333, 0.1157], ["Ga", 0.0, 0.0, 0.1157], ["Ga", 0.1667, 0.3333, 0.1157], ["Ga", 0.3333, 0.6667, 0.1157], ["Ga", 0.3333, 0.1667, 0.1157], ["Ga", 0.5, 0.5, 0.1157], ["Ga", 0.6667, 0.8333, 0.1157], ["Ga", 0.5, 0.0, 0.1157], ["Ga", 0.6667, 0.3333, 0.1157], ["Ga", 0.8333, 0.6667, 0.1157], ["Ga", 0.8333, 0.1667, 0.1157], ["N", 0.1667, 0.6667, 0.13], ["N", 0.3333, 1.0, 0.13], ["N", 0.1667, 0.1667, 0.13], ["N", 0.3333, 0.5, 0.13], ["N", 0.5, 0.8333, 0.13], ["N", 0.5, 0.3333, 0.13], ["N", 0.6667, 0.6667, 0.13], ["N", 0.8333, 1.0, 0.13], ["N", 0.6667, 0.1667, 0.13], ["N", 0.8333, 0.5, 0.13], ["N", 0.0, 0.8333, 0.13], ["N", 1.0, 0.3333, 0.13], ["Ga", 0.1667, 0.6667, 0.1736], ["Ga", 0.3333, 1.0, 0.1736], ["Ga", 0.1667, 0.1667, 0.1736], ["Ga", 0.3333, 0.5, 0.1736], ["Ga", 0.5, 0.8333, 0.1736], ["Ga", 0.5, 0.3333, 0.1736], ["Ga", 0.6667, 0.6667, 0.1736], ["Ga", 0.8333, 1.0, 0.1736], ["Ga", 0.6667, 0.1667, 0.1736], ["Ga", 0.8333, 0.5, 0.1736], ["Ga", 0.0, 0.8333, 0.1736], ["Ga", 1.0, 0.3333, 0.1736], ["N", 0.0, 0.5, 0.1878], ["N", 0.1667, 0.8333, 0.1878], ["N", 0.0, 0.0, 0.1878], ["N", 0.1667, 0.3333, 0.1878], ["N", 0.3333, 0.6667, 0.1878], ["N", 0.3333, 0.1667, 0.1878], ["N", 0.5, 0.5, 0.1878], ["N", 0.6667, 0.8333, 0.1878], ["N", 0.5, 0.0, 0.1878], ["N", 0.6667, 0.3333, 0.1878], ["N", 0.8333, 0.6667, 0.1878], ["N", 0.8333, 0.1667, 0.1878], ["Ga", 0.0, 0.5, 0.2314], ["Ga", 0.1667, 0.8333, 0.2314], ["Ga", 0.0, 0.0, 0.2314], ["Ga", 0.1667, 0.3333, 0.2314], ["Ga", 0.3333, 0.6667, 0.2314], ["Ga", 0.3333, 0.1667, 0.2314], ["Ga", 0.5, 0.5, 0.2314], ["Ga", 0.6667, 0.8333, 0.2314], ["Ga", 0.5, 0.0, 0.2314], ["Ga", 0.6667, 0.3333, 0.2314], ["Ga", 0.8333, 0.6667, 0.2314], ["Ga", 0.8333, 0.1667, 0.2314], ["N", 0.1667, 0.6667, 0.2457], ["N", 0.3333, 1.0, 0.2457], ["N", 0.1667, 0.1667, 0.2457], ["N", 0.3333, 0.5, 0.2457], ["N", 0.5, 0.8333, 0.2457], ["N", 0.5, 0.3333, 0.2457], ["N", 0.6667, 0.6667, 0.2457], ["N", 0.8333, 1.0, 0.2457], ["N", 0.6667, 0.1667, 0.2457], ["N", 0.8333, 0.5, 0.2457], ["N", 0.0, 0.8333, 0.2457], ["N", 1.0, 0.3333, 0.2457], ["H", 0.3333, 1.0, 0.2684], ["H", 0.1667, 0.1667, 0.2684], ["H", 0.3333, 0.5, 0.2684], ["H", 0.5, 0.8333, 0.2684], ["H", 0.6667, 0.6667, 0.2684], ["H", 0.6667, 0.1667, 0.2684], ["H", 0.8333, 0.5, 0.2684], ["H", 0.0, 0.8333, 0.2684], ["H", 1.0, 0.3333, 0.2684], ["Ta", 0.1808, 0.1876, 0.933], ["O", 0.9346, 0.1322, 0.8128], ["O", 0.6688, 0.3228, 0.6665], ["O", 0.2274, 0.9856, 0.8185], ["Ta", 0.5228, 0.4429, 0.9212], ["O", 0.6575, 0.6783, 0.7116], ["O", 0.6583, 0.8812, 0.7693], ["O", 0.8245, 0.2071, 0.7217], ["Ta", 0.4872, 0.749, 0.9303], ["Ta", 0.4939, 0.6638, 0.6862], ["Ta", 0.1723, 0.6198, 0.8558], ["O", 0.2504, 0.024, 0.723], ["O", 0.6566, 0.3031, 0.7219], ["Lu", 0.2353, 0.9681, 0.7701], ["Lu", 0.3272, 0.9515, 0.6888], ["O", 0.5305, 0.4197, 0.7995], ["O", 0.5318, 0.0262, 0.7178], ["O", 0.1269, 0.4178, 0.8473], ["Ta", 0.028, 0.6488, 0.6943], ["O", 0.3391, 0.8493, 0.7682], ["O", 0.5009, 0.5172, 0.6658], ["O", 0.3271, 0.3175, 0.9094], ["O", 0.8422, 0.1177, 0.8653], ["O", 0.3118, 0.1682, 0.9599], ["Lu", 0.0647, 0.1877, 0.8532], ["O", 0.5325, 0.2658, 0.9201], ["O", 0.6789, 0.5522, 0.8996], ["O", 0.035, 0.1864, 0.9069], ["O", 0.1366, 0.8039, 0.6642], ["O", 0.1715, 0.8627, 0.9589], ["O", 0.8343, 0.3388, 0.9088], ["O", 0.3609, 0.7487, 0.8592], ["Lu", 0.6589, 0.4782, 0.6943], ["O", 0.0005, 0.5103, 0.6653], ["O", 0.1591, 0.0139, 0.9131], ["O", 0.0482, 0.7006, 0.7671], ["O", 0.7398, 0.4015, 0.7805], ["O", 0.6115, 0.0797, 0.9031], ["O", 0.7244, 0.3676, 0.9641], ["Lu", 0.8701, 0.3834, 0.7495], ["O", 0.2966, 0.2082, 0.7594], ["O", 0.2037, 0.7549, 0.7131], ["Lu", 0.2224, 0.6466, 0.752], ["Lu", 0.8023, 0.0293, 0.9094], ["O", 0.0531, 0.5, 0.7194], ["O", 0.5899, 0.014, 0.8378], ["O", 0.6403, 0.8388, 0.9563], ["Ta", 0.6722, 0.174, 0.6934], ["O", 0.1743, 0.6107, 0.8133], ["O", 0.3724, 0.697, 0.6636], ["O", 0.1114, 0.2171, 0.7196], ["Ta", 0.1868, 0.4407, 0.8031], ["O", 0.3763, 0.8359, 0.9162], ["O", 0.6625, 0.8208, 0.6666], ["Lu", 0.8739, 0.0456, 0.7646], ["O", 0.0028, 0.7236, 0.9122], ["O", 0.791, 0.5954, 0.837], ["O", 0.7529, 0.1512, 0.7833], ["Lu", 0.0236, 0.3184, 0.6924], ["O", 0.0202, 0.0246, 0.9599], ["Lu", 0.3676, 0.2238, 0.8185], ["Ta", 0.6878, 0.2399, 0.9342], ["O", 0.5403, 0.4891, 0.9609], ["O", 0.9616, 0.977, 0.6636], ["O", 0.4534, 0.3762, 0.7183], ["O", 0.0352, 0.5117, 0.9596], ["O", 0.8597, 0.5603, 0.7215], ["O", 0.8246, 0.1863, 0.6662], ["Ta", 0.9819, 0.8518, 0.937], ["O", 0.2167, 0.2926, 0.8138], ["O", 0.8568, 0.8639, 0.9107], ["O", 0.0956, 0.7405, 0.8587], ["O", 0.8428, 0.9581, 0.7202], ["O", 0.8604, 0.7212, 0.9637], ["Ta", 0.7819, 0.1565, 0.8267], ["O", 0.9745, 0.8078, 0.7116], ["O", 0.4549, 0.5825, 0.9154], ["O", 0.3165, 0.148, 0.6729], ["Lu", 0.5476, 0.0013, 0.7647], ["O", 0.1565, 0.3176, 0.9584], ["Ta", 0.84, 0.8473, 0.6906], ["O", 0.8153, 0.336, 0.8319], ["Lu", 0.161, 0.6889, 0.9335], ["O", 0.7346, 0.6455, 0.7671], ["O", 0.4104, 0.6534, 0.7236], ["O", 0.9915, 0.9244, 0.8584], ["Lu", 0.5331, 0.3203, 0.7589], ["O", 0.3488, 0.562, 0.7814], ["Lu", 0.3647, 0.0376, 0.9288], ["Ta", 0.4958, 0.9369, 0.8745], ["O", 0.5263, 0.0381, 0.664], ["O", 0.5509, 0.2878, 0.8447], ["Lu", 0.022, 0.3667, 0.9267], ["O", 0.8236, 0.1736, 0.9529], ["O", 0.0541, 0.3943, 0.7736], ["O", 0.5981, 0.8513, 0.8937], ["O", 0.2419, 0.1553, 0.8597], ["Lu", 0.8625, 0.7076, 0.8761], ["Ta", 0.9153, 0.7399, 0.7529], ["Ta", 0.2721, 0.2064, 0.7166], ["O", 0.1856, 0.3565, 0.665], ["Lu", 0.558, 0.6698, 0.7593], ["O", 0.3538, 0.9901, 0.8781], ["Ta", 0.1754, 0.9615, 0.8581], ["Ta", 0.6909, 0.4211, 0.8208], ["O", 0.5264, 0.0671, 0.9598], ["O", 0.4596, 0.1289, 0.7817], ["O", 0.1355, 0.5489, 0.8973], ["O", 0.3382, 0.6772, 0.9596], ["O", 0.9912, 0.922, 0.7684], ["O", 0.8271, 0.6596, 0.6671]]}, "structure_after_r2scan": {"lattice_angstrom": [[9.567, 5.524, 0.0], [-9.567, 5.524, 0.0], [0.0, 0.0, 44.891]], "sites_fractional": [["Ga", 0.9992, 0.4975, 0.6232], ["Ga", 0.1588, 0.8261, 0.6237], ["Ga", 0.9978, 0.998, 0.6243], ["Ga", 0.1693, 0.3356, 0.6249], ["Ga", 0.3348, 0.6681, 0.623], ["Ga", 0.3293, 0.1648, 0.6308], ["Ga", 0.4972, 0.4984, 0.6232], ["Ga", 0.6668, 0.8342, 0.6243], ["Ga", 0.5036, 0.0038, 0.6232], ["Ga", 0.6668, 0.3292, 0.6248], ["Ga", 0.8315, 0.6636, 0.6257], ["Ga", 0.8308, 0.1671, 0.6245], ["N", 0.1668, 0.6642, 0.6098], ["N", 0.3294, 0.9986, 0.6127], ["N", 0.1672, 0.1644, 0.612], ["N", 0.3349, 0.5022, 0.6093], ["N", 0.5027, 0.8364, 0.6099], ["N", 0.4963, 0.3288, 0.6126], ["N", 0.6664, 0.6664, 0.6107], ["N", 0.8317, 0.0005, 0.6107], ["N", 0.6676, 0.1679, 0.6089], ["N", 0.8314, 0.4984, 0.6106], ["N", 0.9955, 0.8301, 0.6101], ["N", 0.999, 0.3312, 0.6101], ["Ga", 0.1668, 0.6663, 0.5667], ["Ga", 0.3326, 0.0008, 0.5683], ["Ga", 0.1677, 0.1665, 0.5682], ["Ga", 0.3333, 0.5001, 0.5666], ["Ga", 0.5008, 0.8341, 0.5668], ["Ga", 0.4987, 0.3315, 0.5682], ["Ga", 0.6671, 0.6668, 0.5673], ["Ga", 0.8331, 0.0004, 0.5672], ["Ga", 0.6674, 0.1672, 0.5664], ["Ga", 0.8328, 0.4999, 0.5673], ["Ga", 0.999, 0.8327, 0.5671], ["Ga", 1.0, 0.3328, 0.5671], ["N", 0.0, 0.5, 0.5529], ["N", 0.1667, 0.8333, 0.5529], ["N", 0.0, 0.0, 0.5529], ["N", 0.1667, 0.3333, 0.5529], ["N", 0.3333, 0.6667, 0.5529], ["N", 0.3333, 0.1667, 0.5529], ["N", 0.5, 0.5, 0.5529], ["N", 0.6667, 0.8333, 0.5529], ["N", 0.5, 0.0, 0.5529], ["N", 0.6667, 0.3333, 0.5529], ["N", 0.8333, 0.6667, 0.5529], ["N", 0.8333, 0.1667, 0.5529], ["Ga", 0.0, 0.5, 0.5093], ["Ga", 0.1667, 0.8333, 0.5093], ["Ga", 0.0, 0.0, 0.5093], ["Ga", 0.1667, 0.3333, 0.5093], ["Ga", 0.3333, 0.6667, 0.5093], ["Ga", 0.3333, 0.1667, 0.5093], ["Ga", 0.5, 0.5, 0.5093], ["Ga", 0.6667, 0.8333, 0.5093], ["Ga", 0.5, 0.0, 0.5093], ["Ga", 0.6667, 0.3333, 0.5093], ["Ga", 0.8333, 0.6667, 0.5093], ["Ga", 0.8333, 0.1667, 0.5093], ["N", 0.1667, 0.6667, 0.495], ["N", 0.3333, 1.0, 0.495], ["N", 0.1667, 0.1667, 0.495], ["N", 0.3333, 0.5, 0.495], ["N", 0.5, 0.8333, 0.495], ["N", 0.5, 0.3333, 0.495], ["N", 0.6667, 0.6667, 0.495], ["N", 0.8333, 1.0, 0.495], ["N", 0.6667, 0.1667, 0.495], ["N", 0.8333, 0.5, 0.495], ["N", 0.0, 0.8333, 0.495], ["N", 1.0, 0.3333, 0.495], ["Ga", 0.1667, 0.6667, 0.4515], ["Ga", 0.3333, 1.0, 0.4515], ["Ga", 0.1667, 0.1667, 0.4515], ["Ga", 0.3333, 0.5, 0.4515], ["Ga", 0.5, 0.8333, 0.4515], ["Ga", 0.5, 0.3333, 0.4515], ["Ga", 0.6667, 0.6667, 0.4515], ["Ga", 0.8333, 1.0, 0.4515], ["Ga", 0.6667, 0.1667, 0.4515], ["Ga", 0.8333, 0.5, 0.4515], ["Ga", 0.0, 0.8333, 0.4515], ["Ga", 1.0, 0.3333, 0.4515], ["N", 0.0, 0.5, 0.4372], ["N", 0.1667, 0.8333, 0.4372], ["N", 0.0, 0.0, 0.4372], ["N", 0.1667, 0.3333, 0.4372], ["N", 0.3333, 0.6667, 0.4372], ["N", 0.3333, 0.1667, 0.4372], ["N", 0.5, 0.5, 0.4372], ["N", 0.6667, 0.8333, 0.4372], ["N", 0.5, 0.0, 0.4372], ["N", 0.6667, 0.3333, 0.4372], ["N", 0.8333, 0.6667, 0.4372], ["N", 0.8333, 0.1667, 0.4372], ["Ga", 0.0, 0.5, 0.3936], ["Ga", 0.1667, 0.8333, 0.3936], ["Ga", 0.0, 0.0, 0.3936], ["Ga", 0.1667, 0.3333, 0.3936], ["Ga", 0.3333, 0.6667, 0.3936], ["Ga", 0.3333, 0.1667, 0.3936], ["Ga", 0.5, 0.5, 0.3936], ["Ga", 0.6667, 0.8333, 0.3936], ["Ga", 0.5, 0.0, 0.3936], ["Ga", 0.6667, 0.3333, 0.3936], ["Ga", 0.8333, 0.6667, 0.3936], ["Ga", 0.8333, 0.1667, 0.3936], ["N", 0.1667, 0.6667, 0.3793], ["N", 0.3333, 1.0, 0.3793], ["N", 0.1667, 0.1667, 0.3793], ["N", 0.3333, 0.5, 0.3793], ["N", 0.5, 0.8333, 0.3793], ["N", 0.5, 0.3333, 0.3793], ["N", 0.6667, 0.6667, 0.3793], ["N", 0.8333, 1.0, 0.3793], ["N", 0.6667, 0.1667, 0.3793], ["N", 0.8333, 0.5, 0.3793], ["N", 0.0, 0.8333, 0.3793], ["N", 1.0, 0.3333, 0.3793], ["H", 0.3333, 1.0, 0.3566], ["H", 0.1667, 0.1667, 0.3566], ["H", 0.3333, 0.5, 0.3566], ["H", 0.5, 0.8333, 0.3566], ["H", 0.6667, 0.6667, 0.3566], ["H", 0.6667, 0.1667, 0.3566], ["H", 0.8333, 0.5, 0.3566], ["H", 0.0, 0.8333, 0.3566], ["H", 1.0, 0.3333, 0.3566], ["Ga", 0.9996, 0.4991, 0.9997], ["Ga", 0.1681, 0.8371, 0.0008], ["Ga", 0.0016, 0.0028, 0.0015], ["Ga", 0.1654, 0.3323, 0.9999], ["Ga", 0.333, 0.6665, 0.0016], ["Ga", 0.3327, 0.1667, 0.0009], ["Ga", 0.5035, 0.4972, 0.0007], ["Ga", 0.6638, 0.8325, 0.9987], ["Ga", 0.504, 0.0079, 0.9997], ["Ga", 0.6712, 0.3372, 0.0024], ["Ga", 0.8349, 0.6693, 0.0029], ["Ga", 0.8307, 0.1656, 0.9966], ["N", 0.1666, 0.6682, 0.0143], ["N", 0.3352, 0.0016, 0.0146], ["N", 0.1674, 0.1688, 0.0152], ["N", 0.3348, 0.4983, 0.0136], ["N", 0.5005, 0.837, 0.0137], ["N", 0.5007, 0.3308, 0.0151], ["N", 0.6651, 0.6685, 0.0144], ["N", 0.8308, 0.9998, 0.0125], ["N", 0.6718, 0.1688, 0.0149], ["N", 0.8383, 0.5049, 0.0156], ["N", 0.0036, 0.8383, 0.0157], ["N", 0.9972, 0.3298, 0.0134], ["Ga", 0.1661, 0.6669, 0.0578], ["Ga", 0.3339, 0.0002, 0.0578], ["Ga", 0.1669, 0.1672, 0.0582], ["Ga", 0.3333, 0.4992, 0.0576], ["Ga", 0.5005, 0.8345, 0.0574], ["Ga", 0.4999, 0.3326, 0.0583], ["Ga", 0.6662, 0.6674, 0.0579], ["Ga", 0.8325, 0.0005, 0.057], ["Ga", 0.6679, 0.1665, 0.0578], ["Ga", 0.8347, 0.5007, 0.0584], ["Ga", 0.0012, 0.8345, 0.0585], ["Ga", 0.9988, 0.3321, 0.0571], ["N", 0.0, 0.5, 0.0721], ["N", 0.1667, 0.8333, 0.0721], ["N", 0.0, 0.0, 0.0721], ["N", 0.1667, 0.3333, 0.0721], ["N", 0.3333, 0.6667, 0.0721], ["N", 0.3333, 0.1667, 0.0721], ["N", 0.5, 0.5, 0.0721], ["N", 0.6667, 0.8333, 0.0721], ["N", 0.5, 0.0, 0.0721], ["N", 0.6667, 0.3333, 0.0721], ["N", 0.8333, 0.6667, 0.0721], ["N", 0.8333, 0.1667, 0.0721], ["Ga", 0.0, 0.5, 0.1157], ["Ga", 0.1667, 0.8333, 0.1157], ["Ga", 0.0, 0.0, 0.1157], ["Ga", 0.1667, 0.3333, 0.1157], ["Ga", 0.3333, 0.6667, 0.1157], ["Ga", 0.3333, 0.1667, 0.1157], ["Ga", 0.5, 0.5, 0.1157], ["Ga", 0.6667, 0.8333, 0.1157], ["Ga", 0.5, 0.0, 0.1157], ["Ga", 0.6667, 0.3333, 0.1157], ["Ga", 0.8333, 0.6667, 0.1157], ["Ga", 0.8333, 0.1667, 0.1157], ["N", 0.1667, 0.6667, 0.13], ["N", 0.3333, 1.0, 0.13], ["N", 0.1667, 0.1667, 0.13], ["N", 0.3333, 0.5, 0.13], ["N", 0.5, 0.8333, 0.13], ["N", 0.5, 0.3333, 0.13], ["N", 0.6667, 0.6667, 0.13], ["N", 0.8333, 1.0, 0.13], ["N", 0.6667, 0.1667, 0.13], ["N", 0.8333, 0.5, 0.13], ["N", 0.0, 0.8333, 0.13], ["N", 1.0, 0.3333, 0.13], ["Ga", 0.1667, 0.6667, 0.1736], ["Ga", 0.3333, 1.0, 0.1736], ["Ga", 0.1667, 0.1667, 0.1736], ["Ga", 0.3333, 0.5, 0.1736], ["Ga", 0.5, 0.8333, 0.1736], ["Ga", 0.5, 0.3333, 0.1736], ["Ga", 0.6667, 0.6667, 0.1736], ["Ga", 0.8333, 1.0, 0.1736], ["Ga", 0.6667, 0.1667, 0.1736], ["Ga", 0.8333, 0.5, 0.1736], ["Ga", 0.0, 0.8333, 0.1736], ["Ga", 1.0, 0.3333, 0.1736], ["N", 0.0, 0.5, 0.1878], ["N", 0.1667, 0.8333, 0.1878], ["N", 0.0, 0.0, 0.1878], ["N", 0.1667, 0.3333, 0.1878], ["N", 0.3333, 0.6667, 0.1878], ["N", 0.3333, 0.1667, 0.1878], ["N", 0.5, 0.5, 0.1878], ["N", 0.6667, 0.8333, 0.1878], ["N", 0.5, 0.0, 0.1878], ["N", 0.6667, 0.3333, 0.1878], ["N", 0.8333, 0.6667, 0.1878], ["N", 0.8333, 0.1667, 0.1878], ["Ga", 0.0, 0.5, 0.2314], ["Ga", 0.1667, 0.8333, 0.2314], ["Ga", 0.0, 0.0, 0.2314], ["Ga", 0.1667, 0.3333, 0.2314], ["Ga", 0.3333, 0.6667, 0.2314], ["Ga", 0.3333, 0.1667, 0.2314], ["Ga", 0.5, 0.5, 0.2314], ["Ga", 0.6667, 0.8333, 0.2314], ["Ga", 0.5, 0.0, 0.2314], ["Ga", 0.6667, 0.3333, 0.2314], ["Ga", 0.8333, 0.6667, 0.2314], ["Ga", 0.8333, 0.1667, 0.2314], ["N", 0.1667, 0.6667, 0.2457], ["N", 0.3333, 1.0, 0.2457], ["N", 0.1667, 0.1667, 0.2457], ["N", 0.3333, 0.5, 0.2457], ["N", 0.5, 0.8333, 0.2457], ["N", 0.5, 0.3333, 0.2457], ["N", 0.6667, 0.6667, 0.2457], ["N", 0.8333, 1.0, 0.2457], ["N", 0.6667, 0.1667, 0.2457], ["N", 0.8333, 0.5, 0.2457], ["N", 0.0, 0.8333, 0.2457], ["N", 1.0, 0.3333, 0.2457], ["H", 0.3333, 1.0, 0.2684], ["H", 0.1667, 0.1667, 0.2684], ["H", 0.3333, 0.5, 0.2684], ["H", 0.5, 0.8333, 0.2684], ["H", 0.6667, 0.6667, 0.2684], ["H", 0.6667, 0.1667, 0.2684], ["H", 0.8333, 0.5, 0.2684], ["H", 0.0, 0.8333, 0.2684], ["H", 1.0, 0.3333, 0.2684], ["Ta", 0.1743, 0.1735, 0.9332], ["O", 0.9258, 0.0951, 0.8146], ["O", 0.6682, 0.3158, 0.6659], ["O", 0.2165, 0.9585, 0.8166], ["Ta", 0.5138, 0.4262, 0.9216], ["O", 0.6554, 0.6695, 0.7109], ["O", 0.6396, 0.838, 0.7694], ["O", 0.8201, 0.1993, 0.7207], ["Ta", 0.4812, 0.7299, 0.9312], ["Ta", 0.4933, 0.6568, 0.6859], ["Ta", 0.165, 0.5915, 0.8561], ["O", 0.2445, 0.0101, 0.7211], ["O", 0.6422, 0.2859, 0.7212], ["Lu", 0.2312, 0.9576, 0.7679], ["Lu", 0.3266, 0.9346, 0.6893], ["O", 0.5266, 0.394, 0.8017], ["O", 0.5308, 0.0084, 0.7178], ["O", 0.1164, 0.39, 0.8477], ["Ta", 0.0267, 0.6345, 0.6937], ["O", 0.3226, 0.8273, 0.767], ["O", 0.4985, 0.5097, 0.6653], ["O", 0.3187, 0.2999, 0.9088], ["O", 0.8321, 0.083, 0.8666], ["O", 0.3068, 0.1569, 0.9601], ["Lu", 0.0583, 0.1625, 0.8544], ["O", 0.5228, 0.2485, 0.92], ["O", 0.6687, 0.5331, 0.8997], ["O", 0.0263, 0.1696, 0.9074], ["O", 0.1356, 0.7938, 0.6642], ["O", 0.1684, 0.8488, 0.959], ["O", 0.8253, 0.3202, 0.9082], ["O", 0.3531, 0.7213, 0.8606], ["Lu", 0.6526, 0.4657, 0.6942], ["O", 0.9988, 0.5005, 0.6642], ["O", 0.1517, 0.0001, 0.9144], ["O", 0.0131, 0.6278, 0.7665], ["O", 0.729, 0.3606, 0.7821], ["O", 0.5997, 0.06, 0.9035], ["O", 0.7166, 0.3537, 0.9634], ["Lu", 0.8714, 0.3729, 0.7497], ["O", 0.2936, 0.1894, 0.759], ["O", 0.1993, 0.74, 0.7135], ["Lu", 0.2168, 0.6223, 0.7516], ["Lu", 0.7931, 0.0062, 0.9111], ["O", 0.0532, 0.4849, 0.7183], ["O", 0.5782, 0.9821, 0.8388], ["O", 0.6369, 0.8261, 0.9567], ["Ta", 0.668, 0.1636, 0.6934], ["O", 0.1745, 0.5856, 0.8134], ["O", 0.3743, 0.6953, 0.6635], ["O", 0.117, 0.209, 0.7171], ["Ta", 0.1757, 0.4116, 0.8029], ["O", 0.3713, 0.8168, 0.9172], ["O", 0.6646, 0.8151, 0.667], ["Lu", 0.8548, 0.9943, 0.769], ["O", 0.0017, 0.7104, 0.912], ["O", 0.784, 0.5605, 0.838], ["O", 0.7387, 0.1045, 0.7853], ["Lu", 0.0189, 0.3035, 0.692], ["O", 0.0112, 0.0092, 0.9599], ["Lu", 0.3605, 0.1977, 0.8187], ["Ta", 0.6785, 0.2227, 0.9337], ["O", 0.5344, 0.4775, 0.9612], ["O", 0.961, 0.9653, 0.6643], ["O", 0.452, 0.3742, 0.72], ["O", 0.0293, 0.4976, 0.9597], ["O", 0.853, 0.5359, 0.719], ["O", 0.8206, 0.1767, 0.6655], ["Ta", 0.9776, 0.8373, 0.9368], ["O", 0.2094, 0.2671, 0.8148], ["O", 0.8499, 0.844, 0.9105], ["O", 0.0863, 0.7105, 0.8579], ["O", 0.847, 0.9471, 0.722], ["O", 0.8576, 0.7054, 0.9635], ["Ta", 0.771, 0.1202, 0.828], ["O", 0.967, 0.7856, 0.7134], ["O", 0.4439, 0.5626, 0.9155], ["O", 0.3212, 0.1474, 0.6727], ["Lu", 0.5355, 0.9717, 0.7647], ["O", 0.1504, 0.3045, 0.9587], ["Ta", 0.84, 0.8361, 0.6916], ["O", 0.8068, 0.3002, 0.8333], ["Lu", 0.1563, 0.6728, 0.9335], ["O", 0.712, 0.5901, 0.7629], ["O", 0.4051, 0.64, 0.723], ["O", 0.9808, 0.8918, 0.8574], ["Lu", 0.5307, 0.3045, 0.7596], ["O", 0.3343, 0.5286, 0.7794], ["Lu", 0.3576, 0.0216, 0.9283], ["Ta", 0.4844, 0.9113, 0.8755], ["O", 0.523, 0.0301, 0.6636], ["O", 0.5401, 0.2497, 0.8453], ["Lu", 0.011, 0.3478, 0.9272], ["O", 0.8171, 0.1608, 0.9534], ["O", 0.0405, 0.3627, 0.774], ["O", 0.5906, 0.8307, 0.8949], ["O", 0.2318, 0.1234, 0.8595], ["Lu", 0.8564, 0.6816, 0.8761], ["Ta", 0.8997, 0.6941, 0.7529], ["Ta", 0.2754, 0.1978, 0.7155], ["O", 0.183, 0.3564, 0.664], ["Lu", 0.5412, 0.6299, 0.7577], ["O", 0.3375, 0.959, 0.8782], ["Ta", 0.1647, 0.93, 0.856], ["Ta", 0.6829, 0.3846, 0.8223], ["O", 0.5192, 0.0534, 0.9598], ["O", 0.4524, 0.1052, 0.781], ["O", 0.1275, 0.528, 0.8981], ["O", 0.3323, 0.6611, 0.9606], ["O", 0.9745, 0.8732, 0.7706], ["O", 0.8241, 0.6523, 0.6672]]}, "definitions": "The barrier for holes is the channel's valence edge less the insulator's, and that for electrons is the insulator's conduction edge less the channel's. By our own rule, the glass's valence edge passes over one filled level for every 20 anions, which in oxides usually puts it 0.2 to 0.7 eV under the highest, and with nitrogen can put it further. Its conduction edge passes over up to as many empty levels that are spread over fewer than ten atoms.", "run_times": ["r²SCAN and HSE06 on the channel's crystal (4 atoms): 11 s on 16 vCPUs (Intel Xeon).", "melt, quench and vibrations of the glass with PET-MAD, 6 runs (96 atoms): 1,146 to 2,656 s each on 4 vCPUs (AMD EPYC, Intel Xeon).", "r²SCAN relaxation of the glass in the DFT code, 6 runs (96 atoms): 163 to 670 s each on 16 vCPUs (AMD EPYC, Intel Xeon).", "levels of the glass in the DFT code, once with HSE06 and twice with dielectric-dependent PBE0, 6 runs (96 atoms): 315 to 1,113 s each on 16 vCPUs (AMD EPYC, Intel Xeon).", "melt and quench of the insulator on the channel with PET-MAD, 10 runs (279 atoms): 763 to 3,593 s each on 16 vCPUs (AMD EPYC, Intel Xeon).", "r²SCAN relaxation of the stack in the DFT code, 10 runs (369 atoms): 353 to 608 s each on 16 vCPUs (AMD EPYC, Intel Xeon)."]}